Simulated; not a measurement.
{"material": "amorphous Ti₇₁La₁₇Hf₁₂ oxide", "family": "amorphous high-κ oxides", "design": {"base": "Ti", "second": "La", "second_percent": 17, "third": "Hf", "third_percent": 12, "fourth": null, "fourth_percent": 0, "nitrogen": 0}, "nominal_atomic_percent": {"Hf": 4.12, "La": 5.83, "O": 65.69, "Ti": 24.36}, "method": "One cell of this glass, which learned potentials quenched from the melt and DFT then relaxed. One cell's values scatter about the glass's. Springs kept the hot anions from pairing. So fast a quench leaves more disorder than a real glass has, and the composition may really crystallise or unmix. VASP then calculated the cells in r²SCAN+rVV10 at one k-point, without spin. A cell counts as relaxed if no force is over 0.15 eV/Å. A learned potential proposes how the ions follow a strain or a field, and directions in which it slides are pinned. That can leave one cell's modulus a fifth too high. The moduli are Voigt's averages, an upper bound. Neighbours are counted within 1.32 times the cation's usual distance to its three nearest anions, and their means are over the cations. The mean bond length averages each kind of bond's median. The formation energy is from the elements' crystals and molecules, whose runs had their own cutoff and k-meshes, with no correction. The electrons' responses are plain r²SCAN's. The spectrum is of independent electrons on a finer mesh, with the empty bands raised by HSE06's shift. Tauc's line is fitted where α is 30,000 to 200,000 per cm, and no gap is given where it ends well below the cells' lowest transitions. The index is at 633 nm, from ε∞ in a finite field, with that spectrum's dispersion.", "check_against_measurements": {"summary": "Against measurements on dense films and bulk glasses of oxides and oxynitrides, this method's mean error, and its root-mean-square error in a change, were: density 1% low and 5% (45 cases); Young's modulus 18% low and 21% (29 cases); index 1% high and 3% (34 cases); dielectric constant κ 3% low and 37% (76 cases); Tauc gap 13% low and 23% (31 cases, and 1 with no value). Over amorphous materials of all sorts, they were 1% high and 2% for 50 bond lengths, and 1% high and 13% for 53 coordination numbers. No formation energy or thermal conductivity was compared.", "properties": {"density": {"bar": "met", "least_change_taken_as_resolved": "12%"}, "Young's modulus": {"bar": "missed, with an error in a change of 21% (23% among films), against a bar of 11% and 64% for predicting no change", "least_change_taken_as_resolved": "26%"}, "refractive index": {"bar": "missed, with an error in a change of 4.1% among films, against a bar of 3.5% and 19% for predicting no change", "least_change_taken_as_resolved": "7%"}, "dielectric constant κ": {"bar": "missed, with an error in a change of 37% (45% among films), against a bar of 15% and 90% for predicting no change", "least_change_taken_as_resolved": "57%"}, "Tauc gap": {"bar": "missed, with an error in a change of 23%, against a bar of 9% and 39% for predicting no change", "least_change_taken_as_resolved": "26%"}, "mean bond length": {"bar": "missed, with an error in a change of 2.7% among films, against a bar of 2% and 22% for predicting no change", "least_change_taken_as_resolved": "4%"}, "mean coordination number": {"bar": "missed, with an error in a change of 13% (15% among films), against a bar of 10% and 69% for predicting no change", "least_change_taken_as_resolved": "17%"}}}, "atoms_in_the_cell": {"Hf": 4, "La": 6, "O": 65, "Ti": 24}, "density_g_per_cm3": 5.175, "youngs_modulus_gpa": 102.015, "mean_coordination": 6.235, "mean_bond_length_angstrom": 2.096, "formation_energy_ev_per_atom": -3.464, "static_dielectric_constant": 27.72, "refractive_index": 2.286, "tauc_gap_ev": 4.076, "bulk_modulus_gpa": 90.218, "shear_modulus_gpa": 38.891, "electronic_dielectric_constant": 4.961, "hse06_gap_between_levels_at_gamma_ev": 4.051, "failures": [], "structure_from_the_learned_potential": {"cubic_cell_side_angstrom": 10.636, "positions_angstrom": {"Hf": [[1.677, 4.883, 9.331], [9.69, 6.53, 3.996], [9.11, 7.811, 1.139], [2.216, 7.089, 4.257]], "La": [[8.692, 2.927, 5.55], [1.502, 0.389, 0.714], [6.73, 0.655, 8.674], [0.475, 4.114, 1.75], [3.924, 3.363, 3.944], [6.584, 4.531, 8.855]], "O": [[3.521, 9.431, 4.663], [5.781, 8.498, 9.416], [4.468, 6.723, 0.636], [5.637, 5.158, 2.718], [10.106, 7.902, 10.126], [5.473, 10.165, 6.512], [7.567, 10.051, 4.798], [5.347, 2.617, 8.547], [5.172, 6.434, 7.788], [6.215, 7.666, 5.742], [10.04, 1.701, 0.45], [3.327, 0.137, 2.278], [5.121, 2.373, 2.034], [4.205, 7.114, 3.878], [2.987, 1.397, 7.624], [8.131, 3.508, 1.938], [0.88, 6.002, 3.261], [3.788, 9.194, 7.764], [3.863, 1.087, 10.368], [7.686, 5.723, 3.87], [9.338, 5.933, 1.975], [7.376, 6.722, 0.655], [3.874, 4.29, 9.962], [1.834, 2.866, 9.835], [6.134, 8.085, 2.943], [2.602, 8.094, 2.282], [8.36, 2.49, 8.957], [9.454, 9.485, 6.576], [7.138, 1.503, 6.508], [0.42, 0.846, 8.754], [10.071, 2.88, 3.642], [8.674, 6.95, 8.381], [10.384, 1.116, 5.771], [1.693, 2.185, 2.522], [0.601, 5.553, 7.685], [8.725, 10.207, 9.509], [2.226, 8.901, 10.14], [10.374, 4.28, 9.987], [6.764, 2.318, 4.102], [2.818, 7.252, 6.412], [2.831, 4.334, 7.53], [10.287, 4.972, 5.429], [0.533, 10.532, 3.71], [7.304, 8.977, 7.669], [0.243, 3.047, 7.466], [4.366, 1.338, 5.216], [0.538, 8.394, 7.913], [5.721, 10.561, 3.156], [8.873, 8.282, 3.214], [8.236, 0.634, 2.508], [2.765, 6.678, 9.051], [0.501, 8.013, 4.815], [1.716, 10.266, 6.362], [7.563, 9.185, 1.04], [10.104, 9.766, 1.193], [8.22, 4.594, 7.162], [1.786, 2.67, 5.354], [1.548, 5.984, 0.46], [3.127, 4.453, 2.072], [8.856, 7.072, 5.791], [5.097, 5.113, 5.461], [4.826, 9.322, 1.088], [2.512, 5.179, 5.125], [6.789, 1.076, 0.535], [6.311, 4.436, 0.466]], "Ti": [[3.595, 2.429, 9.103], [8.823, 0.262, 0.644], [4.496, 4.833, 0.989], [5.89, 6.382, 4.309], [7.041, 2.095, 2.205], [7.393, 5.198, 1.917], [3.774, 5.74, 6.716], [0.735, 1.732, 4.01], [6.185, 0.819, 5.141], [7.897, 8.666, 5.995], [1.091, 1.344, 7.206], [3.661, 10.516, 6.182], [9.474, 8.654, 8.617], [4.736, 0.659, 1.332], [0.242, 9.812, 5.358], [10.086, 2.572, 9.339], [7.375, 9.556, 2.982], [1.221, 4.291, 6.233], [4.308, 8.967, 3.034], [2.264, 8.213, 8.281], [9.439, 5.896, 7.159], [5.96, 8.041, 0.46], [5.484, 8.277, 7.539], [2.658, 7.42, 0.513]]}}, "structure_relaxed_by_dft": {"cubic_cell_side_angstrom": 10.623, "positions_angstrom": {"Hf": [[1.681, 4.887, 9.321], [9.688, 6.517, 4.0], [9.104, 7.788, 1.138], [2.214, 7.092, 4.251]], "La": [[8.699, 2.904, 5.573], [1.491, 0.364, 0.732], [6.713, 0.667, 8.664], [0.469, 4.102, 1.748], [3.955, 3.368, 3.97], [6.589, 4.566, 8.845]], "O": [[3.521, 9.416, 4.658], [5.766, 8.475, 9.412], [4.462, 6.712, 0.652], [5.629, 5.128, 2.725], [10.088, 7.896, 10.102], [5.471, 10.133, 6.496], [7.552, 10.023, 4.787], [5.337, 2.643, 8.531], [5.176, 6.42, 7.788], [6.191, 7.65, 5.732], [10.018, 1.694, 0.444], [3.326, 0.132, 2.27], [5.124, 2.372, 2.029], [4.192, 7.096, 3.843], [2.983, 1.389, 7.61], [8.136, 3.503, 1.939], [0.884, 6.002, 3.247], [3.782, 9.213, 7.771], [3.862, 1.093, 10.346], [7.67, 5.744, 3.857], [9.326, 5.915, 1.979], [7.366, 6.705, 0.659], [3.839, 4.285, 9.968], [1.818, 2.861, 9.797], [6.125, 8.07, 2.926], [2.584, 8.098, 2.269], [8.342, 2.494, 8.944], [9.422, 9.479, 6.568], [7.137, 1.479, 6.504], [0.411, 0.836, 8.735], [10.068, 2.872, 3.644], [8.652, 6.921, 8.373], [10.37, 1.104, 5.763], [1.682, 2.168, 2.496], [0.612, 5.544, 7.662], [8.715, 10.194, 9.487], [2.215, 8.898, 10.127], [10.368, 4.281, 9.956], [6.764, 2.301, 4.098], [2.841, 7.26, 6.399], [2.831, 4.323, 7.525], [10.272, 4.97, 5.415], [0.536, 10.514, 3.692], [7.29, 8.948, 7.669], [0.218, 3.035, 7.442], [4.37, 1.335, 5.229], [0.535, 8.386, 7.884], [5.714, 10.544, 3.169], [8.862, 8.277, 3.204], [8.228, 0.622, 2.502], [2.768, 6.673, 9.027], [0.491, 8.001, 4.82], [1.712, 10.255, 6.339], [7.555, 9.162, 1.034], [10.086, 9.741, 1.187], [8.199, 4.586, 7.142], [1.783, 2.671, 5.341], [1.547, 5.987, 0.463], [3.12, 4.43, 2.093], [8.843, 7.063, 5.789], [5.086, 5.114, 5.453], [4.833, 9.323, 1.089], [2.497, 5.187, 5.125], [6.785, 1.064, 0.533], [6.296, 4.424, 0.47]], "Ti": [[3.591, 2.444, 9.089], [8.811, 0.262, 0.635], [4.484, 4.823, 1.005], [5.879, 6.38, 4.295], [7.045, 2.092, 2.207], [7.388, 5.188, 1.919], [3.778, 5.745, 6.721], [0.749, 1.726, 3.99], [6.183, 0.798, 5.133], [7.88, 8.642, 5.99], [1.09, 1.347, 7.197], [3.648, 10.515, 6.197], [9.453, 8.646, 8.597], [4.73, 0.674, 1.324], [0.228, 9.802, 5.346], [10.075, 2.568, 9.315], [7.371, 9.532, 2.973], [1.232, 4.297, 6.216], [4.299, 8.972, 3.037], [2.258, 8.221, 8.286], [9.426, 5.882, 7.15], [5.954, 8.031, 0.477], [5.475, 8.277, 7.533], [2.659, 7.413, 0.518]]}}, "run_times": ["melt and quench on the learned potential PET-MAD-S 1.6 (with VASP's single points, to correct its pressure), 6 runs (99 to 102 atoms): 6,630 to 6,912 s each on 4 vCPUs (AMD EPYC).", "r²SCAN+rVV10 relaxation in VASP, 6 runs (99 to 102 atoms): 363 to 820 s each on 16 vCPUs (AMD EPYC, Intel Xeon).", "r²SCAN response to a field in VASP, 4 runs (99 to 102 atoms): 2,163 to 3,862 s each on 16 vCPUs (AMD EPYC).", "r²SCAN response to a field in VASP (again, by damped steps, as the Born charges had missed their sum rule) (99 atoms): 2,933 s on 16 vCPUs (AMD EPYC).", "r²SCAN+rVV10 force constants in VASP, 4 runs (99 to 102 atoms): 861 to 1,384 s each on 16 vCPUs (AMD EPYC, Intel Xeon).", "r²SCAN+rVV10 elastic constants in VASP, 6 runs (99 to 102 atoms): 1,147 to 2,118 s each on 16 vCPUs (AMD EPYC, Intel Xeon).", "HSE06 levels in VASP, 4 runs (99 to 102 atoms): 240 to 714 s each on 16 vCPUs (AMD EPYC, Intel Xeon).", "r²SCAN optical spectrum in VASP, 4 runs (99 to 102 atoms): 743 to 1,275 s each on 16 vCPUs (AMD EPYC, Intel Xeon)."]}